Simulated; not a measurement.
{"formula": "SrVO2(SeO3)F", "space_group": "Pbca", "property": "point defect", "of": {"defect": "S on F's site"}, "method": {"name": "HSE06 supercell at one k-point, with the atoms held where r²SCAN left them after a search in PBEsol, and corrected for its size", "program": "VASP 6.6.1, with our DFT code for the band gap and the permittivities, and pydefect 0.10.1 for the correction"}, "notes": ["Charges from +3 to −1 were calculated, in a supercell of 144 atoms whose images lie 12.7 Å apart. There, at one mean-value k-point, away from Γ, VASP relaxed 17 defect structures with PBEsol, and then, with r²SCAN, the best at each charge that the defect held. A relaxation stops, often at its first step in the second functional, once it is predicted to gain under 4 meV more in the first or 8 meV in the second, and that gain is counted. One that runs out of steps may have up to 50 meV left. The size correction (after Kumagai and Oba) uses a static permittivity of 7.0 to 12.9 by axis.", "In such a compound of V, HSE06's gap may be too wide as well as too narrow, and the levels' depths err with it.", "The remaining notes are on the crystal's structure and ground state.", "In our tests on thirteen oxides of pentavalent V, the gap in r²SCAN was from 13% narrower than the measured one to 30% wider, and more often wider."], "caution": "Some of these results are doubtful; see the notes after them.", "structure": {"cell": {"a": 8.033, "b": 12.888, "c": 9.806}, "sites": [["Sr", "8c", 0.136, 0.1792, 0.2341], ["V", "8c", 0.0862, 0.5962, 0.9511], ["Se", "8c", 0.1707, 0.5915, 0.5542], ["O", "8c", 0.0484, 0.0158, 0.373], ["O", "8c", 0.1284, 0.6122, 0.391], ["O", "8c", 0.1363, 0.1545, 0.5692], ["O", "8c", 0.1859, 0.6684, 0.8428], ["O", "8c", 0.2288, 0.0387, 0.0575], ["F", "8c", 0.0982, 0.7011, 0.1061]], "relaxed_in": "r²SCAN", "starting_structure": "a measured one from the Crystallography Open Database"}, "values": {"host_band_gap_eV": 4.49, "stable_charges": [3, 2, 1, -1], "further_charges_may_be_stable": true, "transition_levels": [{"charges": "+3/+2", "above_valence_band_eV": 1.32, "below_conduction_band_eV": 3.17}, {"charges": "+2/+1", "above_valence_band_eV": 2.45, "below_conduction_band_eV": 2.03}, {"charges": "+1/-1", "above_valence_band_eV": 2.51, "below_conduction_band_eV": 1.97}]}, "ground_state": {"method": "r²SCAN", "program": "our DFT code", "energy_above_hull_meV_per_atom": 0, "magnetic_order": "none"}, "notes_on_the_results": {"notes": ["VASP then ran HSE06 on five of the defect's structures and on the perfect cell, with the atoms held. Those are the states that were stable in r²SCAN or might become so, and the hybrid hasn't tested any other charge. The valence-band top is the perfect cell's highest level, moved by r²SCAN's step from its k-point to the true top, and the gap of 4.5 eV is HSE06's by our DFT code.", "As the Fermi level rises through the gap, the defect's charge goes from +3 to +2, then +1, then −1. (+3/+2) lies 1.32 eV above the valence-band top and 3.17 eV below the conduction-band bottom. (+2/+1) lies 2.45 eV above the valence-band top and 2.03 eV below the conduction-band bottom. (+1/−1) lies 2.51 eV above the valence-band top and 1.97 eV below the conduction-band bottom. It takes more than one electron at once, but there the charge 0 lies 0.05 eV higher, so near that a negative U isn't shown.", "Counting from the valence-band top, the study from r²SCAN's energies, in the same gap, has (+3/+2) at 1.79 eV; (+2/+1) at 1.81 eV; (+1/−1) at 2.41 eV.", "At a charge of −1, it has 1 V at 2.35 Å, 1 Se at 2.42 Å, 2 Sr at 2.76 to 2.95 Å and 1 O at 2.82 Å, where F had 1 V at 2.04 Å, 2 Sr at 2.46 to 2.49 Å and 1 O at 2.62 Å, and lies 0.6 Å off the site. At a charge of +1, it has 1 O at 1.70 Å, where F had 1 V at 2.04 Å and 2 Sr at 2.46 to 2.49 Å (of which 2 Sr are now 2.85 to 3.98 Å away and 1 V is now 2.44 Å away), and lies 1.4 Å off the site. At a charge of +2, with one unpaired electron and 78% of the atoms' spin on one V, it has 2 O at 1.55 to 1.77 Å, where F had 1 V at 2.04 Å and 2 Sr at 2.46 to 2.49 Å (of which 2 Sr are now 2.90 to 4.48 Å away and 1 V is now 2.92 Å away), and lies 2.0 Å off the site. At a charge of +3, it has 2 O at 1.57 to 1.71 Å, where F had 1 V at 2.04 Å and 2 Sr at 2.46 to 2.49 Å (of which 2 Sr are now 2.92 to 4.48 Å away and 1 V is now 2.91 Å away), and lies 2.0 Å off the site.", "At a charge of +2, HSE06 leaves a force of 1.2 eV/Å, net of any in the perfect cell, on an atom, so that state might gain up to some tenths of an eV by relaxing.", "No charge more positive than +3 was calculated, though it may reach one, so a level may be missing. At a charge of +2 and +3 it has moved so far that it is really an interstitial beside a vacancy. Only the nearest neighbours are listed, so longer bonds may be left out."], "on_the_method": {"known_error": "Only two deep acceptors' levels were checked, which were 0.06 and 0.13 eV deeper than measured."}}, "run_times": {"this_property": ["Our DFT code, r²SCAN single point (72 atoms, 12 k-points): 19 s on 16 vCPUs (AMD EPYC).", "Our DFT code, HSE06 single point with band energies (72 atoms, 4 k-points, bands at 1 k-point): 4.0 min on 32 vCPUs (AMD EPYC).", "Our DFT code, r²SCAN single point with band energies (72 atoms, 24 k-points, bands at 4 k-points): 27 s on 16 vCPUs (AMD EPYC).", "Our DFT code, r²SCAN DFPT Γ-point phonons, permittivity and Born charges with their ground state (72 atoms, 12 k-points, further k-points of its own for the field's response): 7.2 min on 16 vCPUs (AMD EPYC).", "pydefect, finite-size charge corrections, 22 runs: 2 to 5 s each on 4 vCPUs (AMD EPYC), summing to 71 s.", "Its runs, timed or not, include those on the perfect crystal, and the semilocal search for the defect's structures."]}}